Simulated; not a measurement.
{"formula": "BaZn2", "space_group": "C2/m", "property": "relaxed structure and formation energy", "method": {"name": "r²SCAN", "program": "dft", "known_error": "On alloys and other crystals with few anions or none in our tests, it missed measured formation enthalpies by 0.05 eV per atom and volumes by 1.5% on average. Its competing phases and elements may have used any of our builds. Put on one zero, their energies agreed within 0.13 meV per atom in nine of ten, but about one magnetic run in fifty ended in another state."}, "notes": ["The hull is built from a list of measured and predicted phases of these elements, in the same method. Most of those were relaxed by a learned potential and then loosely by DFT, which in a few left the potential's cell as it was.", "The states at the Fermi level are averaged over about 0.1 eV.", "A label such as Zn1 counts that element's sites, in the structure's order.", "The formation energy is relative to bcc Ba and hcp Zn."], "values": {"formation_energy_eV_per_atom": -0.215, "energy_above_hull_meV_per_atom": 13, "cohesive_energy_eV_per_atom": 1.87, "band_gap_eV": 0.0, "states_at_fermi_level_per_eV_per_atom": 0.43, "unenhanced_sommerfeld_coefficient_mJ_per_K2_per_mol_of_atoms": 1.01, "density_g_per_cm3": 5.26, "volume_Å3_per_atom": 28.24, "magnetic_order": "none", "dimensions_of_bonding": 3, "is_polar": false, "nearest_neighbours_Å": {"Zn–Zn": 2.48, "Ba–Zn": 3.46}, "neighbours": {"Ba": "12 Zn at 3.46 to 3.89 Å and 6 Ba at 4.00 to 4.49 Å", "Zn1": "3 Zn (2 at 2.48 and 1 at 2.54 Å) and 6 Ba at 3.58 to 3.69 Å [2 more Zn at 3.42 Å]", "Zn2": "3 Zn (2 at 2.48 and 1 at 2.54 Å) and 5 Ba (1 at 3.46, 2 at 3.56 and 2 at 3.66 Å)"}, "lowest_mixture_of_other_formulas": [{"formula": "Ba2Zn3", "space_group": "Immm", "share_of_atoms": 0.714, "formation_energy_eV_per_atom": -0.215, "structure_is_from": "Alexandria"}, {"formula": "BaZn5", "space_group": "Cmcm", "share_of_atoms": 0.286, "formation_energy_eV_per_atom": -0.26, "structure_is_from": "the Materials Project"}], "energy_above_that_mixture_meV_per_atom": 13}, "structure": {"cell": {"a": 12.304, "b": 4.489, "c": 7.689, "beta": 127.08}, "sites": [["Ba", "4i", 0.0599, 0, 0.3063], ["Zn", "4i", 0.2969, 0, 0.8887], ["Zn", "4i", 0.3104, 0, 0.2313]], "relaxed_in": "r²SCAN", "before_relaxation": {"source": "a calculated one from the Alexandria database", "space_group": "C2/m", "cell": {"a": 12.532, "b": 4.396, "c": 7.814, "beta": 126.45}, "sites": [["Ba", "4i", 0.0614, 0, 0.3051], ["Zn", "4i", 0.3016, 0, 0.8985], ["Zn", "4i", 0.3237, 0, 0.2544]]}}, "notes_on_the_results": {"notes": ["DFT reaches this structure both by itself and after a learned potential has taken the relaxation's first steps. No distortion of lower symmetry was looked for, except any that an order of spins or orbitals brings, so the crystal may be unstable against one.", "Another structure of this formula, one from the Materials Project in space group C2/c, lies 12 meV per atom above the crystal.", "No lower state came from starting with parallel spins."]}, "run_times": {"relaxation_and_ground_state": ["The learned potential PET-MAD, first guess at the structure, which DFT may not use (6 atoms): 14 s on 4 vCPUs (AMD EPYC).", "r²SCAN single point, 5 runs (6 atoms): from 10 s (192 k-points, light settings) to 41 s (72 k-points, spin-polarised) on 4 vCPUs (Intel Xeon), summing to 1.9 min.", "r²SCAN relaxation, 5 runs (6 atoms): from 16 s (240 k-points, 6 steps) to 1.9 min (576 k-points, 11 steps) on 16 vCPUs (Intel Xeon), summing to 3.4 min.", "r²SCAN relaxation (6 atoms, 96 k-points, 4 steps): 28 s on 4 vCPUs (Intel Xeon).", "r²SCAN single point with band energies (6 atoms, 288 k-points, bands at 362 k-points): 18 s on 16 vCPUs (Intel Xeon).", "Together these used 69 vCPU-minutes."]}}